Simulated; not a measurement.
{"formula": "DyPSe3S", "space_group": "P-1", "property": "point defect", "of": {"defect": "interstitial H"}, "method": {"name": "r²SCAN+rVV10 supercell at one k-point, searched from several starting structures in PBEsol, corrected for its size, and set against HSE06's band edges", "program": "VASP 6.6.1, with our DFT code for the band edges and the permittivity, and pydefect 0.10.1 for the correction"}, "notes": ["Charges from +1 to −1 were calculated, in a supercell of 48 atoms whose images lie 11.0 Å apart. There, at one mean-value k-point, away from Γ, VASP relaxed eleven defect structures with PBEsol, and then, with r²SCAN+rVV10, the best at each charge that the defect held. A relaxation stops, often at its first step in the second functional, once it is predicted to gain under 4 meV more in the first or 8 meV in the second, and that gain is counted. One that runs out of steps may have up to 50 meV left. The size correction (after Kumagai and Oba) uses a static permittivity of 5.5 to 10.9 by axis.", "H₂ is taken as no richer than at 1000 K and 1 bar, and all else is at 0 K. Steam and hydrogen's other gaseous compounds are counted only as solids at 0 K, so in a crystal that hydrogen reduces easily the true formation energy is higher.", "Only its likeliest places were calculated, so a lower one may have been missed. Only the nearest neighbours are listed, so longer bonds may be left out.", "The remaining notes are on the crystal's structure and ground state.", "Dy is calculated as trivalent, with its 4f electrons held in the core, so their moment and levels are left out. Its PAW file is pslibrary's, regenerated with an added f projector that was set by agreement with VASP.", "The gap in r²SCAN+rVV10 is typically 20 to 30% too narrow, by our tests."], "caution": "Some of these results are doubtful; see the notes after them.", "values": {"host_band_gap_eV": 2.12, "stable_charges": [1, -1], "further_charges_may_be_stable": true, "transition_levels": [{"charges": "+1/-1", "above_valence_band_eV": 1.54, "below_conduction_band_eV": 0.59}], "formation_energy_with_fermi_level_at_valence_band_top_eV": {"+1": 0.11, "0": 1.71, "-1": 3.19}, "formation_energy_with_fermi_level_in_mid_gap_eV": 1.17, "growth_for_these_energies": {"favours_the_defect": "most", "chemical_potentials_from_elements_at_0_K_eV": {"H": -0.71}, "in_equilibrium_with": ["H₂ gas at 1000 K and 1 bar"]}, "capture_of_a_carrier": {"charge_before": -1, "captures": "hole", "zero_phonon_line_eV": 1.48, "relaxation_energy_eV": 0.64, "mean_phonon_energy_meV": null, "huang_rhys_factor": null, "classical_barrier_to_nonradiative_capture_eV": null, "emission_peak_if_radiative_eV": 0.84, "emission_width_at_300_K_eV": 0.44}}, "structure": {"cell": {"a": 6.641, "b": 6.8, "c": 7.163, "alpha": 84.93, "beta": 88.43, "gamma": 80.18}, "sites": [["Dy", "2i", 0.2116, 0.1968, 0.0656], ["P", "2i", 0.3076, 0.7705, 0.7989], ["Se", "2i", 0.0737, 0.0423, 0.7344], ["Se", "2i", 0.1222, 0.5321, 0.7683], ["Se", "2i", 0.4267, 0.2612, 0.3841], ["S", "2i", 0.3951, 0.7777, 0.073]], "relaxed_in": "r²SCAN+rVV10", "starting_structure": "a calculated one from the Open Quantum Materials Database"}, "ground_state": {"method": "r²SCAN+rVV10", "program": "our DFT code", "energy_above_hull_meV_per_atom": 12, "magnetic_order_without_4f_moments": "none"}, "notes_on_the_results": {"notes": ["Aligned by the mean electrostatic potential, HSE06's valence-band top lies 0.29 eV below r²SCAN+rVV10's, and its conduction-band bottom 0.27 eV above r²SCAN+rVV10's, whose gap is 1.57 eV with the supercell's settings. The 4f electrons of Dy are held in the core, so any band edge, level or trapping that they would bring is left out. Unless it is said below, a deep level stays put while those edges move, so its depth changes by that edge's shift.", "The level (+1/−1) takes more than one electron at once, but there the charge 0 lies 0.06 eV higher, so near that a negative U isn't shown.", "At a charge of +1, it has 1 Se at 1.48 Å. At a charge of −1, it has 1 Se at 1.51 Å.", "At a charge of −1 the defect can capture a hole from the valence-band top, which frees 1.48 eV. The atoms then rearrange, by 10.8 amu^½ Å in mass-weighted distance, and give 0.64 eV to phonons, so the emission peaks at 0.84 eV. Of that relaxation, 0.06 eV is the correction for the cell's size, mostly for the ions' polarisation beyond it. The motion and its forces are only those within the cell. An atom moves by 1.5 Å or more, so that distance is too long if a like site lies nearer. By the forces that set off that motion, the phonons' mean energy is 21 meV, and so the Huang–Rhys factor is 30. That makes the band 0.27 eV wide at half its height in the cold, and 0.44 eV at 300 K. The two states' parabolas cross 0.27 eV up, which is the classical barrier to capture without light. Any error in HSE06's gap passes into these energies. This capture is at the level (0/−1), 1.48 eV above the valence-band top and 0.65 eV below the conduction-band bottom. That isn't among the levels above, since the state at a charge of 0 misses being stable by 0.06 eV where it comes nearest. In that state, with one unpaired electron and 58% of the atoms' spin on two Se and one P, it has 1 Se at 1.48 Å. One pair of parabolas doesn't describe so long a move, so the phonons' energy, the Huang–Rhys factor and the barrier can't be trusted. The hole is taken from its band's edge, though by this method it first traps itself in this crystal, by 0.25 eV, which would lower the zero-phonon line by as much. In our tests in GaN, this method's emission peaks were 0.15 to 0.9 eV too low.", "These further numbers aren't settled. At a charge of 0 the search for a trapped electron found one that is bound by 0.68 eV, but only 23% of it lies on its leading atom. The distortion that traps the electron costs 0.55 eV, so that its light would peak at 0.89 eV.", "H is bonded at −1 as it is at +1, so it isn't a hydride there, and the two electrons are on the host."], "on_the_method": {"known_error": "This sort of defect wasn't checked systematically, but donors' levels deeper than 0.1 eV were 0.4 eV from measured ones on average, and anion vacancies' 0.6 eV; formation energies were 0.5 eV off for Schottky and Frenkel pairs, nearly all in halides, and a like calculation of neutral oxygen vacancies was 0.8 eV off."}}, "run_times": {"this_property": ["Our DFT code, r²SCAN single point (12 atoms, 36 k-points): 14 s on 4 vCPUs (Intel Xeon).", "Our DFT code, r²SCAN single point (12 atoms, 140 k-points): 19 s on 16 vCPUs (Intel Xeon).", "Our DFT code, r²SCAN single point with band energies, 2 runs (12 atoms, 36 k-points): 10 s (bands at 66 k-points) and 12 s (bands at 126 k-points) on 16 vCPUs (AMD EPYC).", "Our DFT code, r²SCAN single point with band energies, 2 runs (12 atoms): 24 s (36 k-points, bands at 15 k-points) and 33 s (60 k-points, bands at 4 k-points) on 4 vCPUs (Intel Xeon).", "Our DFT code, HSE06 single point with band energies (12 atoms, 36 k-points, bands at 5 k-points): 3.9 min on 16 vCPUs (AMD EPYC).", "Our DFT code, r²SCAN DFPT Γ-point phonons, permittivity and Born charges with their ground state (12 atoms, 48 k-points, 576-point k-mesh for the field's response in a reduced basis): 11 min on 16 vCPUs (AMD EPYC).", "pydefect, finite-size charge corrections, 17 runs: 2 to 5 s each on 4 vCPUs, summing to 58 s.", "Its runs, timed or not, include those on the perfect crystal, and any on an element, but not those behind its hull of competing phases."]}}